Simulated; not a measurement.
{"film": "amorphous In–Ga–Zn oxide (In:Ga:Zn = 2:1:3)", "defect": "an oxygen vacancy", "method": "Plane-wave PAW DFT in our DFT code, at the one k-point (¼, ¼, ¼) and at the film's own fixed lattice. r²SCAN found the structures, with the middle of a smooth cutoff at 330 eV in the searches and then at 540 eV. HSE06, DD-PBE0 and HISS are single points at those structures, at 510 eV. DD-PBE0 has 1/ε∞ = 0.26 of exact exchange, by the film's calculated ε∞, and HISS is a double range-separated hybrid. An even number of electrons was relaxed without spin, and then tested for a lower magnetic state in r²SCAN, but in the hybrids only at saddles with a narrow gap. \"HSE06, relaxed\" is no single point, but has each structure converged again in HSE06. At each charge DFT relaxed starting structures about the site, and for a full shell that stayed there a learned potential proposed more. The lowest form at the site was taken, which needn't be the lowest in the cell. Where hops were searched, it then settled, step by step, into any lower minimum that it reaches with its electrons kept, either over less than 0.2 eV or, if that minimum is no hop away, by a way no higher than its lowest hop. Values are for the settled form unless they say otherwise. A vacancy lies at that O site of the perfect film which is left over when all O are matched to those by the least movement, so it can move while trapped electrons stay on some of the same metals. An ionised one often settles at another site, and its main level then includes that move. Annealing, which wasn't done, would let an ionised one find lower sites and the glass close up further about it, and so raise its levels. A formation energy has the Fermi level at the conduction edge, counts O from ½O₂ and H from ½H₂ at rest, and has Kumagai and Oba's correction for a charge's images. A level (q/q′) is the Fermi level at which those charges tie. Levels are counted from the same method's conduction edge in the perfect cell, with its atoms at rest, so a negative one is in the gap and a positive one in the band. A hop moves an O or H by over 1.5 Å to another site, or changes what an H is bonded to. It keeps any trapped electrons at every minimum and saddle on its way, and in r²SCAN has a barrier back of at least 0.15 eV. Its barrier is r²SCAN's highest saddle over the start, with no zero-point energy or correction for images. Where it has several, those within 0.1 eV of that one were tested too, and some lower ones, as where its prefactor is large. Its rate adds the waiting time over any of them that lengthens the wait by a quarter or more in some method. An untested one may still be the slowest. A rate is along that one way, and counts no time in any minimum but the start. A hop's end may fall further. A single hop may be undone, so these aren't the activation energies of diffusion. Rates are from harmonic transition-state theory with quantum modes and no thermal expansion, times Skodje and Truhlar's tunnelling factor for a parabolic barrier. A prefactor is one saddle's rate divided by exp(−barrier/kT), so it includes the zero-point energy, which the barrier leaves out. Every method's rate has r²SCAN's prefactor, in which any other mode within 15 cm⁻¹ of zero counts as 15. A site that has no such form, as one that traps nothing, has no value. A hop is a site's lowest of its sort in r²SCAN, even where the defect would sooner ionise. A site has no value where none of that sort was converged, and may have none where its search suggests a lower one, so those that have one needn't be typical. Nor has it one in a method in which the hop is shallow, with a filled level at its start or a counted saddle over the conduction edge or within 0.3 eV of it. Two sites of a cell that give the same values, as where they lead to one form, count once. Each quantity is over the sites that have it in all the methods shown, and a method that lacks over a fifth of its sites isn't shown. Sites are grouped by the metals about the vacant site, the hydroxyl's O or the hydride, and for a level about the O that was taken out.", "film's_making": "The film is modelled by 7 cubic, periodic and stoichiometric cells of 162 atoms, with no surface and no hydrogen of their own. A learned potential cooled each from a melt, at 10 K/ps from 1,900 to 700 K, at no pressure. 3 more of this film's cells were dropped for beginning to crystallise. r²SCAN relaxed the cells to zero pressure, though a cube keeps a shear stress of about 1 GPa, and aged them: it put a vacancy (neutral, and +2) or a proton at each O, or a hydride beside each metal atom, relaxed, undid that and relaxed again, and kept any form that was over 0.04 eV lower with no O–O or metal–metal bond. A wider search can still find lower ones. A sputtered or ALD film isn't made so, and its structure may differ.", "known_errors": {"levels": "At 34 sites r²SCAN's search was repeated with twice the effort and another seed. Of their 60 forms, 49 kept their energy within 0.05 eV. Seven came out lower, by up to 0.4 eV (about 30% of r²SCAN's gap), and four higher, by up to 0.75. Forms in five compositions were relaxed again in cells eight times as large, in r²SCAN at the lower cutoff and with no new search. Some bare vacancies then gave their electrons to the band, and fell by 0.4 to 1.5 eV (30% of r²SCAN's gap or more), so the small cell can hold forms that a film wouldn't. They were all three neutral ones whose filled level lay within 0.3 eV of the conduction edge, three of 13 from there to 0.7, and seven of nine at +1 within 0.6, but none of 13 deeper forms. With electrons kept at the defect, 39 levels moved by 0.05 eV (root mean square; 4% of that gap), and 81 formation energies by 0.06, but 20 others, in which more than five atoms move over 0.5 Å, by 0.18 (15%). At the same structures, 16 r²SCAN levels differed in VASP by 0.04 eV, and 40 formation energies by 0.07 (root mean squares; 3 and 5% of the gap). From each method's conduction edge, 29 levels lay on average 0.57 eV higher in r²SCAN than in the RPA with G₀W₀'s edge, and 0.40 higher in HSE06 (19 and 14% of G₀W₀'s gap). DD-PBE0's and HISS's differed from the RPA's by 2 and 5% of it (root mean squares), though their gaps are 17% wider. Where the ionised vacancy barely stays at its site, how far it settles depends on the search. ", "hops": "At 34 sites r²SCAN's search was repeated with twice the effort and another seed. Of their 50 lowest barriers, 37 stayed within 0.05 eV. The rest moved by a median of 24%, and three several-fold, mostly as the defect began in another form. At the full cutoff and with opposite finite differences, 12 hops' r²SCAN prefactors moved by 0.08 of a decade (root mean square; 20%), but the harmonic approximation itself wasn't tested. Converged again in cells eight times as large, in r²SCAN at the lower cutoff, 61 barriers moved by 0.10 eV (root mean square; 12% of their mean), and most where the defect rearranges the film widely. Nine more had saddles whose filled level lay over r²SCAN's conduction edge or within 0.3 eV of it, and at least four of those ionised. Even with their electrons kept at the defect, the nine fell by 25% on average (17% in HSE06 at those structures), and two by over 75%. At the same structures, 31 r²SCAN barriers differed in VASP by 0.05 eV (root mean square; 6%). Against the RPA at the same structures, 36 barriers of defects with H were on average 12% lower in r²SCAN, and 7 to 8% in HSE06 and DD-PBE0, while HISS's scattered by 12%. For 24 of bare vacancies, the root mean square difference was 5% in HSE06 and DD-PBE0, 10% in r²SCAN and 14% in HISS. "}, "lab_check": {"levels": "We found no measured thermodynamic level or formation energy of this defect in an amorphous film, so those and their trends with composition are unchecked. In crystalline ZnO, each method makes the vacancy deep, with no stable +1 charge, as is observed. Its filled level's depth there was 32% (1.0 eV) less than its absorption peak's energy in HSE06, which misses our bar of 0.8 eV, and 9 to 11% less in DD-PBE0 and HISS. With no bar set, 53 neutral vacancies' filled levels in amorphous InGaZnO₄ were compared with the mean optical depths of states in two sorts of transistor, which were put down to vacancies only by comparison with DFT. On average HSE06's were 17 and 31% too shallow, DD-PBE0's 36 and 13% too deep, and HISS's within 15%. HSE06's gap of amorphous InGaZnO₄ is 21% under measured ones, and DD-PBE0's and HISS's are 8 to 9% over.", "hops": "We found no measured barrier or rate that is known to be this defect's, so these values are unchecked. Models of films' anneals and transistors' drift that were built on like calculations have missed their tests against measurements."}, "density_g/cm³": 6.06, "sites": "28 in 7 cells, each chosen at random, apart from its cell's others", "of_which_are_in_a_lower_form_of_their_cell,_to_which_the_defect_led,_and_needn't_be_typical": 2, "mean_gap_eV": {"r²SCAN": 1.08, "HSE06": 2.19, "DD-PBE0": 2.98, "HISS": 3.1, "HSE06, relaxed": 2.25}, "sites_that_trap_no_further_electrons_in_r²SCAN,_which_alone_searched_them": 1, "other_sites_by_their_stable_charge_at_the_conduction_edge,_before_any_hop": {"r²SCAN": {"+2": 25, "0": 2}, "HSE06": {"+2": 21, "0": 6}, "DD-PBE0": {"0": 14, "+2": 13}, "HISS": {"+2": 15, "0": 12}, "HSE06, relaxed": {"+2": 21, "0": 6}}, "sites_whose_lowest_way_out_found_in_r²SCAN_is_to_ionise,_by_charge": {"0": 26}, "the level (+2/0) from the conduction edge, in eV": {"sites": 27, "mean": {"r²SCAN": 0.51, "HSE06": 0.32, "DD-PBE0": -0.02, "HISS": 0.02, "HSE06, relaxed": 0.28}, "standard_deviation": {"r²SCAN": 0.37, "HSE06": 0.39, "DD-PBE0": 0.39, "HISS": 0.42, "HSE06, relaxed": 0.39}, "least": {"r²SCAN": -0.34, "HSE06": -0.61, "DD-PBE0": -0.95, "HISS": -0.96, "HSE06, relaxed": -0.63}, "most": {"r²SCAN": 1.25, "HSE06": 1.12, "DD-PBE0": 0.79, "HISS": 0.92, "HSE06, relaxed": 1.09}, "HSE06's_mean_by_the_metals": {"In2GaZn": "0.47 at 4 sites", "In2Zn": "0.01 at 4 sites", "In2Zn2": "0.02 at 4 sites", "In3Zn": "0.19 at 4 sites", "InGaZn2": "0.44 at 3 sites"}, "note": "It leaves out the 1 at which r²SCAN traps nothing, and so is probably too deep for the film as a whole. At 7 of those 27 sites it rests on a form that is shallow in r²SCAN, with a filled level over the conduction edge or within 0.3 eV of it, and half or more of such forms ionised in a larger cell."}, "the level (+2/0) from the conduction edge once each charge has made the most downhill of its lowest few hops, if any, in eV": {"sites": 26, "mean": {"r²SCAN": 0.72, "HSE06": 0.54, "DD-PBE0": 0.21, "HISS": 0.27, "HSE06, relaxed": 0.5}, "standard_deviation": {"r²SCAN": 0.29, "HSE06": 0.29, "DD-PBE0": 0.29, "HISS": 0.3, "HSE06, relaxed": 0.3}, "least": {"r²SCAN": -0.03, "HSE06": -0.22, "HISS": -0.49, "HSE06, relaxed": -0.29}, "most": {"r²SCAN": 1.35, "HSE06": 1.23, "DD-PBE0": 0.9, "HISS": 1.0, "HSE06, relaxed": 1.19}, "HSE06's_mean_by_the_metals": {"In2GaZn": "0.62 at 4 sites", "In2Zn": "0.19 at 4 sites", "In2Zn2": "0.50 at 4 sites", "In3Zn": "0.74 at 4 sites"}, "note": "It leaves out the 1 at which r²SCAN traps nothing, and so is probably too deep for the film as a whole. At 6 of those 26 sites it rests on a form that is shallow in r²SCAN, with a filled level over the conduction edge or within 0.3 eV of it, and half or more of such forms ionised in a larger cell."}, "the level (+2/0) from the conduction edge with both charges at the chosen site, before any settling elsewhere, in eV": {"sites": 25, "mean": {"r²SCAN": 0.25, "HSE06": 0.05, "DD-PBE0": -0.28, "HISS": -0.24, "HSE06, relaxed": 0.02}, "standard_deviation": {"r²SCAN": 0.27, "HSE06": 0.3, "DD-PBE0": 0.31, "HISS": 0.34, "HSE06, relaxed": 0.3}, "least": {"r²SCAN": -0.34, "HSE06": -0.61, "DD-PBE0": -0.95, "HISS": -0.96, "HSE06, relaxed": -0.63}, "most": {"r²SCAN": 0.88, "HSE06": 0.77, "DD-PBE0": 0.45, "HISS": 0.6, "HSE06, relaxed": 0.74}, "HSE06's_mean_by_the_metals": {"In2GaZn": "0.13 at 4 sites", "In2Zn": "0.01 at 4 sites", "In2Zn2": "-0.14 at 4 sites", "In3Zn": "0.15 at 4 sites"}, "note": "It leaves out the 1 at which r²SCAN traps nothing, and so is probably too deep for the film as a whole. At 6 of those 25 sites it rests on a form that is shallow in r²SCAN, with a filled level over the conduction edge or within 0.3 eV of it, and half or more of such forms ionised in a larger cell."}, "the formation energy at charge +2, in eV": {"sites": 27, "mean": {"r²SCAN": 2.63, "HSE06": 2.8, "DD-PBE0": 3.51, "HISS": 3.84, "HSE06, relaxed": 2.86}, "standard_deviation": {"r²SCAN": 0.73, "HSE06": 0.76, "DD-PBE0": 0.77, "HISS": 0.81, "HSE06, relaxed": 0.76}, "least": {"r²SCAN": 0.95, "HSE06": 0.9, "DD-PBE0": 1.6, "HISS": 1.82, "HSE06, relaxed": 0.93}, "most": {"r²SCAN": 4.28, "HSE06": 4.55, "DD-PBE0": 5.27, "HISS": 5.65, "HSE06, relaxed": 4.59}, "HSE06's_mean_by_the_metals": {"In2Zn": "3.11 at 5 sites", "In2Zn2": "3.19 at 5 sites", "In3Zn": "3.08 at 4 sites", "InGaZn2": "2.50 at 4 sites"}}, "the formation energy at charge 0, in eV": {"sites": 27, "mean": {"r²SCAN": 3.63, "HSE06": 3.41, "DD-PBE0": 3.45, "HISS": 3.86, "HSE06, relaxed": 3.4}, "standard_deviation": {"r²SCAN": 0.37, "HSE06": 0.39, "DD-PBE0": 0.39, "HISS": 0.42, "HSE06, relaxed": 0.39}, "least": {"r²SCAN": 2.82, "HSE06": 2.51, "DD-PBE0": 2.53, "HISS": 2.75, "HSE06, relaxed": 2.52}, "most": {"r²SCAN": 4.28, "HSE06": 4.03, "DD-PBE0": 4.07, "HISS": 4.55, "HSE06, relaxed": 4.02}, "HSE06's_mean_by_the_metals": {"In2GaZn": "3.62 at 4 sites", "In2Zn": "3.23 at 4 sites", "In2Zn2": "3.25 at 4 sites", "In3Zn": "3.45 at 4 sites", "InGaZn2": "3.41 at 3 sites"}, "note": "At 7 of those 27 sites it rests on a form that is shallow in r²SCAN, with a filled level over the conduction edge or within 0.3 eV of it, and half or more of such forms ionised in a larger cell."}, "the trapped electrons' Kohn–Sham level, where it's the highest filled one, at charge 0, from the conduction edge, in eV": {"sites": 27, "mean": {"r²SCAN": -0.49, "HSE06": -1.04, "DD-PBE0": -1.75, "HISS": -1.51, "HSE06, relaxed": -1.13}, "standard_deviation": {"r²SCAN": 0.29, "HSE06": 0.4, "DD-PBE0": 0.42, "HISS": 0.49, "HSE06, relaxed": 0.31}, "least": {"r²SCAN": -0.92, "HSE06": -1.63, "DD-PBE0": -2.37, "HISS": -2.25, "HSE06, relaxed": -1.64}, "most": {"r²SCAN": 0.15, "HSE06": -0.13, "DD-PBE0": -0.77, "HISS": -0.33, "HSE06, relaxed": -0.48}, "HSE06's_mean_by_the_metals": {"In2GaZn": "-0.96 at 4 sites", "In2Zn": "-0.78 at 4 sites", "In2Zn2": "-1.29 at 4 sites", "In3Zn": "-0.72 at 4 sites", "InGaZn2": "-0.73 at 3 sites"}, "note": "It leaves out any site whose level is buried in the valence band in one of these methods, and so may be too shallow. At 7 of those 27 sites it rests on a form that is shallow in r²SCAN, with a filled level over the conduction edge or within 0.3 eV of it, and half or more of such forms ionised in a larger cell."}, "the barrier of the lowest hop found at charge +2 (the vacancy moves), in eV": {"sites": 27, "mean": {"r²SCAN": 0.54, "HSE06": 0.57, "DD-PBE0": 0.57, "HISS": 0.61, "HSE06, relaxed": 0.57}, "standard_deviation": {"r²SCAN": 0.27, "HSE06": 0.31, "DD-PBE0": 0.31, "HISS": 0.39, "HSE06, relaxed": 0.3}, "least": {"r²SCAN": 0.27, "HSE06": 0.21, "DD-PBE0": 0.2, "HISS": 0.09, "HSE06, relaxed": 0.22}, "most": {"r²SCAN": 1.32, "HSE06": 1.56, "DD-PBE0": 1.57, "HISS": 1.77, "HSE06, relaxed": 1.57}, "HSE06's_mean_by_the_metals": {"In2Zn": "0.44 at 5 sites", "In2Zn2": "0.51 at 5 sites", "In3Zn": "0.52 at 4 sites", "InGaZn2": "0.55 at 4 sites"}}, "log10 of the rate per second of the lowest hop found at charge +2 (the vacancy moves), at 100 °C": {"sites": 27, "mean": {"r²SCAN": 5.5, "HSE06": 5.0, "DD-PBE0": 5.0, "HISS": 4.5, "HSE06, relaxed": 5.0}, "standard_deviation": {"r²SCAN": 3.5, "HSE06": 3.8, "DD-PBE0": 3.9, "HISS": 4.7, "HSE06, relaxed": 3.8}}, "log10 of the rate per second of the lowest hop found at charge +2 (the vacancy moves), at 250 °C": {"sites": 27, "mean": {"r²SCAN": 7.5, "HSE06": 7.3, "DD-PBE0": 7.2, "HISS": 6.8, "HSE06, relaxed": 7.2}, "standard_deviation": {"r²SCAN": 2.5, "HSE06": 2.7, "DD-PBE0": 2.7, "HISS": 3.3, "HSE06, relaxed": 2.6}}, "log10 of the rate per second of the lowest hop found at charge +2 (the vacancy moves), at 400 °C": {"sites": 27, "mean": {"r²SCAN": 8.7, "HSE06": 8.5, "DD-PBE0": 8.4, "HISS": 8.2, "HSE06, relaxed": 8.4}, "standard_deviation": {"r²SCAN": 1.9, "HSE06": 2.1, "DD-PBE0": 2.1, "HISS": 2.5, "HSE06, relaxed": 2.0}, "note": "At 1 of the 28 sites the hop is too fast for the theory in some method, and the mean takes its formula's rate all the same, up to kT/h."}, "the barrier of the lowest hop found at charge 0 (the vacancy moves), in eV": {"sites": 16, "mean": {"DD-PBE0": 1.6}, "standard_deviation": {"DD-PBE0": 0.59}, "most": {"DD-PBE0": 2.58}, "note": "In r²SCAN the defect would probably ionise first at 15 of them, and the hop is shallow at 12 of them, where a larger cell would probably lower its barrier."}, "log10 of the rate per second of the lowest hop found at charge 0 (the vacancy moves), at 100 °C": {"sites": 16, "mean": {"DD-PBE0": -7.9}, "standard_deviation": {"DD-PBE0": 7.8}}, "log10 of the rate per second of the lowest hop found at charge 0 (the vacancy moves), at 250 °C": {"sites": 16, "mean": {"DD-PBE0": -1.7}, "standard_deviation": {"DD-PBE0": 5.6}}, "log10 of the rate per second of the lowest hop found at charge 0 (the vacancy moves), at 400 °C": {"sites": 16, "mean": {"DD-PBE0": 1.7}, "standard_deviation": {"DD-PBE0": 4.3}}}